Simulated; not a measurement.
{"formula": "AlF3", "space_group": "R-3c", "property": "orbital make-up of the electronic states", "method": {"name": "r²SCAN, with Löwdin's projections of the states", "program": "our DFT code", "known_error": "In our tests on 61 crystals, our DFT code and VASP agreed within 0.05 eV on a centre and 1 point on a share nine times in ten, but another choice of orbitals often changes a share by 10 to 60% of itself, and typically moves a centre by 0.1 eV, or by 0.3 for an early metal's d and 0.7 for a metal's p."}, "notes": ["Our DFT code projects the states on free atoms' orbitals, made orthogonal by Löwdin's method, and our own script averages over energy, so counts and shares are approximate.", "A shell's centre is the mean energy of the middle 80% of its filled states, over all its element's atoms, and its marks are the means around their 10% and 90% points. Its count includes its share of the bonds, so a formally empty shell has one too.", "What a shell has below the lowest energy that is counted, as in the 2s bands of N, O and F, is left out, so its count can be short.", "Energies are from the valence-band top, and states are counted down to −12 eV. A shell may have gaps between its marks, so its centre is a mean and needn't be a level. Weight in a distant band can pull a mark far out, and the centre too.", "The shares of the highest filled and the lowest empty state are means over any states that are degenerate with them. Those within 0.3 eV can differ, since a flatter band nearby can outweigh that state.", "The remaining notes are on the crystal's structure and ground state.", "The gap of a halide in r²SCAN is typically 25 to 35% too narrow, by our tests."], "caution": "Some of these results are doubtful; see the notes after them.", "structure": {"cell": {"a": 4.883, "c": 12.483}, "sites": [["Al", "6b", 0, 0, 0], ["F", "18e", 0.4135, 0, 0.25]], "relaxed_in": "r²SCAN", "starting_structure": "a calculated one from the Materials Project"}, "values": {"filled_shells": {"Al 3p": {"electrons_per_atom": 0.5, "centre_eV": -3.5, "lower_mark_eV": -4.7, "upper_mark_eV": -1.8}, "F 2p": {"electrons_per_atom": 5.7, "centre_eV": -1.88, "lower_mark_eV": -4.5, "upper_mark_eV": -0.4}}, "shares_within_0.3_eV_of_the_valence_band_top_percent": {"F 2p": 99}, "shares_within_0.3_eV_of_the_conduction_band_bottom_percent": {"Al 3p": 7, "F 2p": 2, "the rest": 91}, "shares_of_the_highest_filled_state_percent": {"F 2p": 100}, "shares_of_the_lowest_empty_state_percent": {"F 2p": 1, "the rest": 99}}, "ground_state": {"method": "r²SCAN", "program": "our DFT code", "energy_above_hull_meV_per_atom": 0, "magnetic_order": "none"}, "notes_on_the_results": {"notes": ["The rest of the states lies in shells that aren't named, such as most elements' outer s, or in no orbital, as between the atoms. At the conduction-band bottom it is so large that the named shells are a poor description.", "The remaining notes are on the crystal's structure and ground state.", "The crystal's relaxation began in space group C2/c with 8 atoms in the primitive cell, and ended within 0.03 Å of the higher symmetry of space group R-3c."]}, "run_times": {"this_property": ["Our DFT code, r²SCAN single point with density of states (8 atoms, 7×7×7 k-mesh, 16×16×16 k-mesh for the density of states): 5 s on 16 vCPUs (AMD EPYC)."]}}